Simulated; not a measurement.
{"formula": "V6Mn7", "space_group": "R-3m", "property": "relaxed structure and formation energy", "method": {"name": "r²SCAN", "program": "dft", "known_error": "On magnetic metals in our tests, it missed measured formation enthalpies by 0.08 eV per atom and volumes by 2% on average. Its competing phases and elements may have used any of our builds. Put on one zero, their energies agreed within 0.13 meV per atom in nine of ten, but about one magnetic run in fifty ended in another state."}, "notes": ["A learned potential took the relaxation's first steps, and DFT finished it. No distortion of lower symmetry was looked for, except any that an order of spins or orbitals brings, so the crystal may be unstable against one.", "The hull is built from a list of measured and predicted phases of these elements, in the same method. Most of those were relaxed by a learned potential and then loosely by DFT, which in a few left the potential's cell as it was.", "In our tests the cohesive energies of 22 transition metals missed by 0.4 eV per atom on average, and a compound carries its elements' errors in proportion.", "The states at the Fermi level are averaged over about 0.1 eV.", "A label such as V1 counts that element's sites, in the structure's order.", "The formation energy is relative to bcc V and antiferromagnetic δ-Mn (lower in r²SCAN than its usual form).", "Our list of phases has no other structure of this formula, so none was compared.", "r²SCAN can give a metal moments that are too large, or that the real one lacks, and can choose the wrong order."], "values": {"formation_energy_eV_per_atom": 0.056, "energy_above_hull_meV_per_atom": 265, "cohesive_energy_eV_per_atom": 3.84, "band_gap_eV": 0.0, "states_at_fermi_level_per_eV_per_atom": 0.76, "unenhanced_sommerfeld_coefficient_mJ_per_K2_per_mol_of_atoms": 1.79, "density_g_per_cm3": 6.87, "volume_Å3_per_atom": 12.83, "magnetic_order": "ferrimagnetic", "kind_of_order_is_decided_in_this_method": true, "net_moment_μB_per_formula_unit": 6.39, "dimensions_of_bonding": 3, "is_polar": false, "nearest_neighbours_Å": {"V–V": 2.14, "Mn–Mn": 2.37, "V–Mn": 2.62}, "neighbours": {"V1": "6 Mn (3 at 2.62 and 3 at 2.64 Å) and 9 V (3 at 2.79, 3 at 2.98 and 3 at 2.99 Å)", "V2": "4 V (1 at 2.63 and 3 at 2.92 Å) and 12 Mn (3 at 2.71 and 9 at 2.82 Å)", "V3": "8 V (1 at 2.14, 1 at 2.63 and 6 at 2.98 to 2.99 Å) and 6 Mn at 2.68 Å", "Mn1": "6 Mn at 2.37 Å and 6 V at 2.82 Å [icosahedron]", "Mn2": "5 Mn (1 at 2.37, 2 at 2.38 and 2 at 2.45 Å) and 7 V at 2.62 to 2.82 Å [icosahedron]"}, "lowest_mixture_of_other_formulas": [{"formula": "VMn", "space_group": "Pm-3m", "share_of_atoms": 0.769, "formation_energy_eV_per_atom": -0.224, "structure_is_from": "the Materials Project"}, {"formula": "VMn2", "space_group": "I4/mmm", "share_of_atoms": 0.231, "formation_energy_eV_per_atom": -0.161, "structure_is_by_analogy": true}], "energy_above_that_mixture_meV_per_atom": 265}, "structure": {"cell": {"a": 4.826, "c": 24.799}, "sites": [["V", "6c", 0, 0, 0.1666], ["V", "6c", 0, 0, 0.3509], ["V", "6c", 0, 0, 0.4568], ["Mn", "3a", 0, 0, 0], ["Mn", "18h", 0.1644, 0.8356, 0.7434]], "relaxed_in": "r²SCAN", "before_relaxation": {"source": "a guess, made by putting other elements into a structure that a learned potential had relaxed, and scaling its cell", "space_group": "R-3m", "cell": {"a": 4.734, "c": 25.317}, "sites": [["V", "6c", 0, 0, 0.1655], ["V", "6c", 0, 0, 0.3499], ["V", "6c", 0, 0, 0.4538], ["Mn", "3a", 0, 0, 0], ["Mn", "18h", 0.1642, 0.8358, 0.7431]]}}, "run_times": {"relaxation_and_ground_state": ["The learned potential PET-OMat, first guess at the structure, which DFT may not use (13 atoms): 8 s on 4 vCPUs (AMD EPYC).", "r²SCAN single point, 2 runs (13 atoms, spin-polarised): 72 s (196 k-points, light settings) and 5.3 min (64 k-points) on 4 vCPUs.", "r²SCAN relaxation, 7 runs (13 atoms, 256 k-points): from 13 s (8 steps) to 1.7 min (spin-polarised, 9 steps) on 16 vCPUs (AMD EPYC), summing to 6.3 min.", "r²SCAN single point, 28 runs (13 atoms, light settings): from 10 s (242 k-points) to 2.5 min (242 k-points, spin-polarised) on 4 vCPUs, summing to 24 min.", "r²SCAN single point, 61 runs (spin-polarised): from 9 s (26 atoms, 121 k-points, light settings) to 2.4 min (13 atoms, 242 k-points, light settings) on 16 vCPUs, summing to 40 min.", "r²SCAN single point with band energies (13 atoms, 500 k-points, bands at 154 k-points, spin-polarised): 25 s on 16 vCPUs (AMD EPYC).", "Together these used 15 vCPU-hours."]}}